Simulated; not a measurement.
{"formula": "InVO4", "space_group": "C2/m", "property": "shifts of the vibrations at Γ with pressure", "method": {"name": "harmonic modes at Γ, from force constants by perturbation theory in r²SCAN, in cells with 2% less and more volume, with the shape and atoms relaxed", "program": "The DFT code, with our own scripts for the modes and their slopes", "known_error": "In our tests on 14 insulators without moments, half of 62 measured slopes, all under 10 cm⁻¹ per GPa, were met within 0.4, and nine in ten within 1.1."}, "notes": ["A Grüneisen parameter is −d ln ν/d ln V, and a slope is that times the frequency over the bulk modulus, both at zero pressure and 0 K.", "Under 50 cm⁻¹ neither a Grüneisen parameter nor a slope counts as a value, since a small error in the forces can change them much.", "In our tests, two codes' Grüneisen parameters differed by up to 0.15 for lines above 170 cm⁻¹, and mostly by up to 0.4 for those from 90 to 150, and none under 90 was compared. For a line near 90 cm⁻¹ that pressure softens fast, they were −5.9 and −4.4.", "Polar modes are taken at their transverse frequencies.", "The cell's angles change too, so the axes' changes needn't add up to the volume's.", "Wavevectors q are in the reciprocal axes of the conventional cell.", "The remaining notes are on the crystal's structure and ground state.", "A real form can lie above another if it is made at high pressure or temperature. DFT can also misrank two forms, as r²SCAN puts rutile above anatase, and hcp Co above bcc.", "In our tests on thirteen oxides of pentavalent V, the gap in r²SCAN was from 13% narrower than the measured one to 30% wider, and more often wider."], "caution": "Some of these results are doubtful; see the notes after them.", "structure": {"cell": {"a": 10.305, "b": 9.43, "c": 7.059, "beta": 104.82}, "sites": [["In", "4g", 0, 0.1875, 0], ["In", "4i", 0.2111, 0, 0.3684], ["V", "4h", 0, 0.252, 0.5], ["V", "4i", 0.2732, 0, 0.9051], ["O", "4i", 0.1412, 0, 0.0388], ["O", "4i", 0.2067, 0, 0.6622], ["O", "8j", 0.048, 0.1554, 0.313], ["O", "8j", 0.1324, 0.3498, 0.6078], ["O", "8j", 0.1402, 0.3512, 0.0269]], "relaxed_in": "r²SCAN", "starting_structure": "a calculated one from the Materials Project"}, "values": {"highest_mode_slope_cm-1_per_GPa": 5.8, "highest_mode_gruneisen_parameter": 0.79, "least_gruneisen_parameter_of_modes_from_50_cm-1": -12.3, "modes": [{"frequency_cm-1": 42, "symmetry": "Bg", "allowed_in": "Raman", "gruneisen_parameter": null, "slope_cm-1_per_GPa": null, "kinetic_energy_and_motion": "In 52%, O 40%"}, {"frequency_cm-1": 63, "symmetry": "Bg", "allowed_in": "Raman", "gruneisen_parameter": -12.3, "slope_cm-1_per_GPa": -5.9, "kinetic_energy_and_motion": "O 78%; turns VO₄ groups"}, {"frequency_cm-1": 71, "symmetry": "Bu", "allowed_in": "infrared", "gruneisen_parameter": -1.8, "slope_cm-1_per_GPa": -0.9, "kinetic_energy_and_motion": "In 62%, O 19%, V 19%"}, {"frequency_cm-1": 72, "symmetry": "Bg", "allowed_in": "Raman", "gruneisen_parameter": -4.8, "slope_cm-1_per_GPa": -2.6, "kinetic_energy_and_motion": "In 51%, O 37%"}, {"frequency_cm-1": 80, "symmetry": "Ag", "allowed_in": "Raman", "gruneisen_parameter": -0.8, "slope_cm-1_per_GPa": -0.5, "kinetic_energy_and_motion": "In 56%, O 23%, V 21%"}, {"frequency_cm-1": 85, "symmetry": "Au", "allowed_in": "infrared", "gruneisen_parameter": -1.1, "slope_cm-1_per_GPa": -0.7, "kinetic_energy_and_motion": "In 48%, O 28%, V 24%"}, {"frequency_cm-1": 91, "symmetry": "Bg", "allowed_in": "Raman", "gruneisen_parameter": -5.1, "slope_cm-1_per_GPa": -3.5, "kinetic_energy_and_motion": "O 66%, In 30%; turns VO₄ groups"}, {"frequency_cm-1": 101, "symmetry": "Ag", "allowed_in": "Raman", "gruneisen_parameter": 0.0, "slope_cm-1_per_GPa": 0.0, "kinetic_energy_and_motion": "In 54%, O 26%, V 20%"}, {"frequency_cm-1": 108, "symmetry": "Au", "allowed_in": "infrared", "gruneisen_parameter": -4.0, "slope_cm-1_per_GPa": -3.3, "kinetic_energy_and_motion": "O 97%; turns VO₄ groups"}, {"frequency_cm-1": 111, "symmetry": "Bg", "allowed_in": "Raman", "gruneisen_parameter": -1.5, "slope_cm-1_per_GPa": -1.3, "kinetic_energy_and_motion": "O 50%, In 30%, V 21%"}, {"frequency_cm-1": 135, "symmetry": "Bg", "allowed_in": "Raman", "gruneisen_parameter": -0.8, "slope_cm-1_per_GPa": -0.8, "kinetic_energy_and_motion": "O 75%, V 16%"}, {"frequency_cm-1": 139, "symmetry": "Ag", "allowed_in": "Raman", "gruneisen_parameter": -1.3, "slope_cm-1_per_GPa": -1.4, "kinetic_energy_and_motion": "O 48%, In 43%"}, {"frequency_cm-1": 140, "symmetry": "Bu", "allowed_in": "infrared", "gruneisen_parameter": -0.7, "slope_cm-1_per_GPa": -0.7, "kinetic_energy_and_motion": "O 64%, In 25%"}, {"frequency_cm-1": 145, "symmetry": "Bu", "allowed_in": "infrared", "gruneisen_parameter": -0.3, "slope_cm-1_per_GPa": -0.3, "kinetic_energy_and_motion": "In 45%, O 39%, V 16%"}, {"frequency_cm-1": 152, "symmetry": "Ag", "allowed_in": "Raman", "gruneisen_parameter": 0.4, "slope_cm-1_per_GPa": 0.4, "kinetic_energy_and_motion": "In 57%, O 29%"}, {"frequency_cm-1": 156, "symmetry": "Bu", "allowed_in": "infrared", "gruneisen_parameter": -0.4, "slope_cm-1_per_GPa": -0.5, "kinetic_energy_and_motion": "O 46%, In 36%, V 18%"}, {"frequency_cm-1": 160, "symmetry": "Bg", "allowed_in": "Raman", "gruneisen_parameter": -0.7, "slope_cm-1_per_GPa": -0.8, "kinetic_energy_and_motion": "O 47%, In 44%"}, {"frequency_cm-1": 161, "symmetry": "Au", "allowed_in": "infrared", "gruneisen_parameter": -1.0, "slope_cm-1_per_GPa": -1.2, "kinetic_energy_and_motion": "O 69%, In 24%"}, {"frequency_cm-1": 165, "symmetry": "Au", "allowed_in": "infrared", "gruneisen_parameter": -1.3, "slope_cm-1_per_GPa": -1.6, "kinetic_energy_and_motion": "O 65%, In 30%"}, {"frequency_cm-1": 178, "symmetry": "Ag", "allowed_in": "Raman", "gruneisen_parameter": -0.67, "slope_cm-1_per_GPa": -0.9, "kinetic_energy_and_motion": "O 80%, V 18%"}, {"frequency_cm-1": 199, "symmetry": "Bu", "allowed_in": "infrared", "gruneisen_parameter": -0.37, "slope_cm-1_per_GPa": -0.6, "kinetic_energy_and_motion": "O 84%; turns VO₄ groups"}, {"frequency_cm-1": 234, "symmetry": "Bu", "allowed_in": "infrared", "gruneisen_parameter": 0.66, "slope_cm-1_per_GPa": 1.2, "kinetic_energy_and_motion": "O 66%, In 32%"}, {"frequency_cm-1": 239, "symmetry": "Bg", "allowed_in": "Raman", "gruneisen_parameter": 1.09, "slope_cm-1_per_GPa": 2.0, "kinetic_energy_and_motion": "O 66%, In 27%"}, {"frequency_cm-1": 259, "symmetry": "Bu", "allowed_in": "infrared", "gruneisen_parameter": 0.88, "slope_cm-1_per_GPa": 1.7, "kinetic_energy_and_motion": "O 64%, In 30%"}, {"frequency_cm-1": 263, "symmetry": "Au", "allowed_in": "infrared", "gruneisen_parameter": 1.37, "slope_cm-1_per_GPa": 2.7, "kinetic_energy_and_motion": "O 76%, In 18%"}, {"frequency_cm-1": 273, "symmetry": "Ag", "allowed_in": "Raman", "gruneisen_parameter": 0.58, "slope_cm-1_per_GPa": 1.2, "kinetic_energy_and_motion": "O 71%, In 24%"}, {"frequency_cm-1": 275, "symmetry": "Au", "allowed_in": "infrared", "gruneisen_parameter": -0.54, "slope_cm-1_per_GPa": -1.1, "kinetic_energy_and_motion": "O 95%; bends VO₄ groups"}, {"frequency_cm-1": 292, "symmetry": "Ag", "allowed_in": "Raman", "gruneisen_parameter": 1.39, "slope_cm-1_per_GPa": 3.1, "kinetic_energy_and_motion": "O 46%, V 31%, In 23%"}, {"frequency_cm-1": 298, "symmetry": "Bu", "allowed_in": "infrared", "gruneisen_parameter": 0.93, "slope_cm-1_per_GPa": 2.1, "kinetic_energy_and_motion": "O 55%, V 29%, In 16%"}, {"frequency_cm-1": 300, "symmetry": "Bg", "allowed_in": "Raman", "gruneisen_parameter": 1.69, "slope_cm-1_per_GPa": 3.9, "kinetic_energy_and_motion": "O 65%, V 19%, In 17%"}, {"frequency_cm-1": 308, "symmetry": "Au", "allowed_in": "infrared", "gruneisen_parameter": 0.22, "slope_cm-1_per_GPa": 0.5, "kinetic_energy_and_motion": "O 69%, V 25%; bends VO₄ groups"}, {"frequency_cm-1": 309, "symmetry": "Ag", "allowed_in": "Raman", "gruneisen_parameter": 1.67, "slope_cm-1_per_GPa": 3.9, "kinetic_energy_and_motion": "O 60%, V 21%, In 19%"}, {"frequency_cm-1": 315, "symmetry": "Bg", "allowed_in": "Raman", "gruneisen_parameter": 1.77, "slope_cm-1_per_GPa": 4.2, "kinetic_energy_and_motion": "O 54%, V 31%, In 16%; stretches In–O"}, {"frequency_cm-1": 318, "symmetry": "Au", "allowed_in": "infrared", "gruneisen_parameter": 1.57, "slope_cm-1_per_GPa": 3.8, "kinetic_energy_and_motion": "O 80%; stretches In–O"}, {"frequency_cm-1": 325, "symmetry": "Bu", "allowed_in": "infrared", "gruneisen_parameter": 1.43, "slope_cm-1_per_GPa": 3.5, "kinetic_energy_and_motion": "O 65%, V 21%; stretches In–O"}, {"frequency_cm-1": 333, "symmetry": "Ag", "allowed_in": "Raman", "gruneisen_parameter": 0.66, "slope_cm-1_per_GPa": 1.7, "kinetic_energy_and_motion": "O 84%; bends VO₄ groups"}, {"frequency_cm-1": 334, "symmetry": "Bu", "allowed_in": "infrared", "gruneisen_parameter": 0.43, "slope_cm-1_per_GPa": 1.1, "kinetic_energy_and_motion": "O 66%, V 26%; bends VO₄ groups"}, {"frequency_cm-1": 335, "symmetry": "Bg", "allowed_in": "Raman", "gruneisen_parameter": 1.07, "slope_cm-1_per_GPa": 2.7, "kinetic_energy_and_motion": "O 69%, V 25%; bends VO₄ groups"}, {"frequency_cm-1": 338, "symmetry": "Ag", "allowed_in": "Raman", "gruneisen_parameter": 0.55, "slope_cm-1_per_GPa": 1.4, "kinetic_energy_and_motion": "O 70%, V 22%; bends VO₄ groups"}, {"frequency_cm-1": 352, "symmetry": "Bu", "allowed_in": "infrared", "gruneisen_parameter": 1.81, "slope_cm-1_per_GPa": 4.8, "kinetic_energy_and_motion": "O 57%, V 29%; stretches In–O"}, {"frequency_cm-1": 355, "symmetry": "Ag", "allowed_in": "Raman", "gruneisen_parameter": 0.22, "slope_cm-1_per_GPa": 0.6, "kinetic_energy_and_motion": "O 81%; bends VO₄ groups"}, {"frequency_cm-1": 361, "symmetry": "Au", "allowed_in": "infrared", "gruneisen_parameter": 0.52, "slope_cm-1_per_GPa": 1.4, "kinetic_energy_and_motion": "O 75%, V 20%; bends VO₄ groups"}, {"frequency_cm-1": 373, "symmetry": "Bg", "allowed_in": "Raman", "gruneisen_parameter": 0.43, "slope_cm-1_per_GPa": 1.2, "kinetic_energy_and_motion": "O 73%, V 24%; bends VO₄ groups"}, {"frequency_cm-1": 377, "symmetry": "Ag", "allowed_in": "Raman", "gruneisen_parameter": 0.13, "slope_cm-1_per_GPa": 0.4, "kinetic_energy_and_motion": "O 79%, V 20%; bends VO₄ groups"}, {"frequency_cm-1": 386, "symmetry": "Bu", "allowed_in": "infrared", "gruneisen_parameter": 0.76, "slope_cm-1_per_GPa": 2.2, "kinetic_energy_and_motion": "O 77%, V 20%; bends VO₄ groups"}, {"frequency_cm-1": 394, "symmetry": "Bu", "allowed_in": "infrared", "gruneisen_parameter": 0.58, "slope_cm-1_per_GPa": 1.7, "kinetic_energy_and_motion": "O 72%, V 26%; bends VO₄ groups"}, {"frequency_cm-1": 395, "symmetry": "Bg", "allowed_in": "Raman", "gruneisen_parameter": 1.32, "slope_cm-1_per_GPa": 4.0, "kinetic_energy_and_motion": "O 84%; bends VO₄ groups"}, {"frequency_cm-1": 402, "symmetry": "Ag", "allowed_in": "Raman", "gruneisen_parameter": 1.23, "slope_cm-1_per_GPa": 3.8, "kinetic_energy_and_motion": "O 94%; bends VO₄ groups"}, {"frequency_cm-1": 405, "symmetry": "Au", "allowed_in": "infrared", "gruneisen_parameter": 1.35, "slope_cm-1_per_GPa": 4.2, "kinetic_energy_and_motion": "O 86%; bends VO₄ groups"}, {"frequency_cm-1": 436, "symmetry": "Bg", "allowed_in": "Raman", "gruneisen_parameter": 1.72, "slope_cm-1_per_GPa": 5.7, "kinetic_energy_and_motion": "O 95%; bends VO₄ groups"}, {"frequency_cm-1": 464, "symmetry": "Au", "allowed_in": "infrared", "gruneisen_parameter": 1.37, "slope_cm-1_per_GPa": 4.8, "kinetic_energy_and_motion": "O 87%; bends VO₄ groups"}, {"frequency_cm-1": 479, "symmetry": "Bu", "allowed_in": "infrared", "gruneisen_parameter": 1.41, "slope_cm-1_per_GPa": 5.2, "kinetic_energy_and_motion": "O 87%; bends VO₄ groups"}, {"frequency_cm-1": 483, "symmetry": "Ag", "allowed_in": "Raman", "gruneisen_parameter": 1.37, "slope_cm-1_per_GPa": 5.0, "kinetic_energy_and_motion": "O 91%; bends VO₄ groups"}, {"frequency_cm-1": 620, "symmetry": "Bu", "allowed_in": "infrared", "gruneisen_parameter": 1.71, "slope_cm-1_per_GPa": 8.1, "kinetic_energy_and_motion": "O 69%, V 30%; stretches V–O antisymmetrically"}, {"frequency_cm-1": 664, "symmetry": "Ag", "allowed_in": "Raman", "gruneisen_parameter": 1.58, "slope_cm-1_per_GPa": 8.0, "kinetic_energy_and_motion": "O 76%, V 24%; stretches V–O antisymmetrically"}, {"frequency_cm-1": 690, "symmetry": "Bg", "allowed_in": "Raman", "gruneisen_parameter": 1.49, "slope_cm-1_per_GPa": 7.8, "kinetic_energy_and_motion": "O 67%, V 33%; stretches V–O antisymmetrically"}, {"frequency_cm-1": 745, "symmetry": "Au", "allowed_in": "infrared", "gruneisen_parameter": 1.27, "slope_cm-1_per_GPa": 7.2, "kinetic_energy_and_motion": "O 80%, V 20%; stretches V–O"}, {"frequency_cm-1": 755, "symmetry": "Bu", "allowed_in": "infrared", "gruneisen_parameter": 1.36, "slope_cm-1_per_GPa": 7.8, "kinetic_energy_and_motion": "O 73%, V 27%; stretches V–O antisymmetrically"}, {"frequency_cm-1": 787, "symmetry": "Ag", "allowed_in": "Raman", "gruneisen_parameter": 1.21, "slope_cm-1_per_GPa": 7.2, "kinetic_energy_and_motion": "O 82%, V 18%; stretches V–O"}, {"frequency_cm-1": 871, "symmetry": "Bg", "allowed_in": "Raman", "gruneisen_parameter": 0.74, "slope_cm-1_per_GPa": 4.9, "kinetic_energy_and_motion": "O 67%, V 33%; stretches V–O antisymmetrically"}, {"frequency_cm-1": 898, "symmetry": "Bu", "allowed_in": "infrared", "gruneisen_parameter": 0.79, "slope_cm-1_per_GPa": 5.4, "kinetic_energy_and_motion": "O 69%, V 31%; stretches V–O antisymmetrically"}, {"frequency_cm-1": 911, "symmetry": "Bg", "allowed_in": "Raman", "gruneisen_parameter": 0.88, "slope_cm-1_per_GPa": 6.1, "kinetic_energy_and_motion": "O 67%, V 33%; stretches V–O antisymmetrically"}, {"frequency_cm-1": 932, "symmetry": "Ag", "allowed_in": "Raman", "gruneisen_parameter": 0.73, "slope_cm-1_per_GPa": 5.2, "kinetic_energy_and_motion": "O 74%, V 26%; stretches V–O antisymmetrically"}, {"frequency_cm-1": 937, "symmetry": "Au", "allowed_in": "infrared", "gruneisen_parameter": 0.74, "slope_cm-1_per_GPa": 5.2, "kinetic_energy_and_motion": "O 88%; stretches V–O"}, {"frequency_cm-1": 958, "symmetry": "Ag", "allowed_in": "Raman", "gruneisen_parameter": 0.7, "slope_cm-1_per_GPa": 5.1, "kinetic_energy_and_motion": "O 90%; stretches V–O"}, {"frequency_cm-1": 964, "symmetry": "Bu", "allowed_in": "infrared", "gruneisen_parameter": 0.68, "slope_cm-1_per_GPa": 5.0, "kinetic_energy_and_motion": "O 75%, V 25%; stretches V–O antisymmetrically"}, {"frequency_cm-1": 968, "symmetry": "Bu", "allowed_in": "infrared", "gruneisen_parameter": 0.77, "slope_cm-1_per_GPa": 5.7, "kinetic_energy_and_motion": "O 95%; stretches V–O"}, {"frequency_cm-1": 969, "symmetry": "Au", "allowed_in": "infrared", "gruneisen_parameter": 0.81, "slope_cm-1_per_GPa": 6.0, "kinetic_energy_and_motion": "O 76%, V 24%; stretches V–O antisymmetrically"}, {"frequency_cm-1": 975, "symmetry": "Ag", "allowed_in": "Raman", "gruneisen_parameter": 0.79, "slope_cm-1_per_GPa": 5.8, "kinetic_energy_and_motion": "O 95%; stretches V–O"}], "bulk_modulus_GPa": 132, "percent_change_of_axes_for_1_percent_of_volume": {"a": 0.32, "b": 0.37, "c": 0.29}}, "measured": ["Measured on InVO4 (Cmcm): bulk modulus 69 GPa (powder, synchrotron X-ray diffraction in a diamond-anvil cell).", "Measured on InVO4 (CrVO4-type, Cmcm): bulk modulus 69 GPa."], "ground_state": {"method": "r²SCAN", "program": "dft", "energy_above_hull_meV_per_atom": 24, "magnetic_order": "none"}, "notes_on_the_results": {"notes": ["Its harmonic spectrum, by frozen waves, has a mode of 49i cm⁻¹ at q = (1, 0, 1/2), so the crystal may distort at 0 K, and all of this is for the undistorted structure.", "The remaining notes are on the crystal's structure and ground state.", "The crystal lies 24 meV per atom above another structure of this formula, a measured one (COD 2106117) in space group Cmcm."]}, "run_times": {"this_property": ["r²SCAN relaxation in a fixed cell, 7 runs (24 atoms, 120 k-points): from 15 s (3 steps) to 29 s (5 steps) on 16 vCPUs (AMD EPYC), summing to 2.5 min.", "r²SCAN DFPT Γ-point phonons with their ground state, 3 runs (24 atoms, 36 k-points): 43 to 49 s each on 16 vCPUs (AMD EPYC), summing to 2.3 min.", "Together these used 77 vCPU-minutes."]}}